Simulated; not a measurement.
{"formula": "VPd5Pt6", "space_group": "Cmmm", "property": "electric field gradients and quadrupole couplings", "method": {"name": "r²SCAN", "program": "our DFT code", "known_error": "These runs use's own PAW data, which differ from the ground state's."}, "notes": ["The gradients are for atoms at rest. Vzz is the tensor's principal value of largest size. A coupling is the size of eQVzz/h, for the isotope's tabulated quadrupole moment Q (Stone, IAEA, INDC(NDS)-0833, 2021). A site's number counts its element's sites in the structure's order.", "Spin–orbit coupling is left out, which can move the gradients at and beside Pt. In our tests it moved some heavy elements' by next to nothing, and Bi's in Bi₂Se₃ by over half."], "caution": "Some of these results are doubtful; see the notes after them.", "values": {"sites": {"V": {"Vzz_1e21_V_per_m2": 0.86, "asymmetry": 0.24, "isotope": "51V", "quadrupole_coupling_size_MHz": 1.08, "highest_NQR_line_MHz": 0.229}, "Pd1": {"Vzz_1e21_V_per_m2": -1.48, "asymmetry": 0.23, "isotope": "105Pd", "quadrupole_coupling_size_MHz": 23.6, "highest_NQR_line_MHz": 7.01}, "Pd2": {"Vzz_1e21_V_per_m2": -2.66, "asymmetry": 0.8, "isotope": "105Pd", "quadrupole_coupling_size_MHz": 42.4, "highest_NQR_line_MHz": 11.6}, "Pd3": {"Vzz_1e21_V_per_m2": -1.24, "asymmetry": 0.09, "isotope": "105Pd", "quadrupole_coupling_size_MHz": 19.8, "highest_NQR_line_MHz": 5.94}, "Pt1": {"Vzz_1e21_V_per_m2": -7.14, "asymmetry": 0.37, "Vzz_axis": "along b"}, "Pt2": {"Vzz_1e21_V_per_m2": 5.13, "asymmetry": 0.06, "Vzz_axis": "along its bonds to Pd and V"}}}, "structure": {"cell": {"a": 3.866, "b": 11.727, "c": 7.86}, "sites": [["V", "2a", 0, 0, 0], ["Pd", "2d", 0, 0, 0.5], ["Pd", "4i", 0, 0.3361, 0], ["Pd", "4j", 0, 0.3346, 0.5], ["Pt", "4l", 0, 0.5, 0.2366], ["Pt", "8n", 0, 0.1644, 0.2453]], "relaxed_in": "r²SCAN", "starting_structure": "a guess, made by putting other elements into another crystal's structure, and relaxing or resizing it with learned potentials"}, "ground_state": {"method": "r²SCAN", "program": "our DFT code", "energy_above_hull_meV_per_atom": 0, "magnetic_order": "none"}, "notes_on_the_results": {"notes": ["At Pt2, a coarser mesh of k-points changes the gradient by 6%.", "By Löwdin's projections in our DFT code, Pt1's d orbitals hold 8.94 electrons, and dxy + dx²−y² − (dxz + dyz)/2 − dz² is −0.01, with z along the axis of Vzz; Pt2's d orbitals hold 8.96 electrons, and dxy + dx²−y² − (dxz + dyz)/2 − dz² is +0.03, with z along the axis of Vzz. These counts move charge from anions to cations, so they compare only between sites with like neighbours, and to about 0.03 electron. A positive imbalance makes Vzz more positive, but uneven p orbitals, which aren't counted, often outweigh it.", "The gradient at Pd1, Pd2, Pd3, Pt1 and Pt2 is what is left of large parts that cancel. In our repeats of gradients over 0.3 × 10²¹ V/m² that passed our other checks, our DFT code's and VASP's sizes differed by over a quarter at 3 of 36 sites of Pd.", "At V, Pd1, Pd2 and Pd3, a coarser mesh of k-points may change the gradient by up to a quarter, or by 0.04 × 10²¹ V/m² where it is small.", "We haven't compared a gradient at Pt1 and Pt2 with measurement, so the known error doesn't cover it."]}, "run_times": {"this_property": ["Our DFT code, r²SCAN single point with electric field gradients (12 atoms, 1,080 k-points): 58 s on 4 vCPUs (Intel Xeon).", "Our DFT code, r²SCAN single point with electric field gradients on a coarser k-mesh as a check (12 atoms, 540 k-points): 75 s on 4 vCPUs (Intel Xeon).", "Our DFT code, r²SCAN single point (12 atoms, 540 k-points): 21 s on 16 vCPUs (AMD EPYC).", "Together these used 14 vCPU-minutes."]}}